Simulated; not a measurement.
{"formula": "KBO2", "space_group": "R-3c", "property": "lattice thermal conductivity", "of": {"temperature_K": 300}, "method": {"name": "the phonons' Boltzmann equation with three-phonon, four-phonon and isotope scattering, and wave-like tunnelling between branches, on forces from r²SCAN", "program": "The DFT code, and phono3py 4.13, with our own scripts for the force constants, the four-phonon rates and the isotopes' scattering", "known_error": "In our test of r²SCAN near 300 K on 44 crystals that are bonded in three dimensions, it lay typically 13% above single crystals' measured values and 50% above polycrystals', and one in ten was off by a factor of 2. Our first tests had four-phonon rates from the quartic constants alone. With this record's method, on r²SCAN's or r²SCAN+rVV10's forces from the DFT code, 68 crystals' conductivities near 300 K lay a median of 12% above their measured values, and missed them by a factor of 1.3 on average. Most of those have no molecular ion."}, "notes": ["The conductivity is a mean over directions, for the perfect lattice as it is at 0 K, whether or not that survives to this temperature.", "The force constants were fitted to the forces in 58 randomly displaced supercells, with Born charges found by perturbation theory with r²SCAN.", "The strongest bonds set the cubic forces' share, which says little of a loosely held atom.", "The carriers' medians are weighted by the heat that each mode carries, and that of the free path needn't be the product of the other two. These medians follow whichever modes still carry the heat, so more scattering can raise them.", "Branches are counted from the lowest at each wavevector.", "The phonons' mesh has 189 wavevectors, and a listed mode's share of the heat is that of all its equivalent wavevectors together. The modes nearest Γ also stand for the longer waves that the mesh misses, so their shares, and those of the lowest frequencies, depend on the mesh.", "Tunnelling between branches is in the conductivity, and is left out of the shares of the heat and of the medians.", "An element's sites are numbered in the order in which the structure lists them.", "Wavevectors q are in the reciprocal axes of the conventional cell. After ≡ comes the shortest equivalent one.", "The remaining notes are on the crystal's structure and ground state.", "The gap in r²SCAN is typically 20 to 30% too narrow, by our tests."], "structure": {"cell": {"a": 12.755, "c": 7.241}, "sites": [["K", "18e", 0.4391, 0, 0.25], ["B", "18e", 0.1132, 0, 0.25], ["O", "18e", 0.2163, 0, 0.25], ["O", "18e", 0.8917, 0, 0.25]], "relaxed_in": "r²SCAN", "starting_structure": "a measured one from the Crystallography Open Database"}, "values": {"conductivity_W_per_m_K": 1.2, "conductivity_by_axis_W_per_m_K": {"a": 1.3, "b": 1.3, "c": 0.98}, "isotopically_pure_conductivity_W_per_m_K": null, "conductivity_in_100_nm_grains_W_per_m_K": 1.1, "conductivity_by_axis_within_one_100_nm_grain_W_per_m_K": {"a": 1.2, "b": 1.2, "c": 0.87}, "frequency_below_which_heat_is_carried_in_100_nm_grains_cm-1": {"50%": 58, "90%": 150}, "percent_of_heat_by_the_lowest_three_branches_in_100_nm_grains": 62, "lattice_thermal_diffusivity_mm2_per_s": 0.63, "isochoric_heat_capacity_MJ_per_m3_K": 1.92, "heat_carriers": {"median_free_path_nm": 6.6, "median_speed_km_per_s": 2.1, "median_lifetime_ps": 2.2, "percent_of_heat_capacity_that_carries_half_the_heat": 1.6}, "frequency_below_which_heat_is_carried_cm-1": {"50%": 56, "90%": 146}, "percent_of_heat_by_frequency_cm-1": {"0 to 20": 5, "20 to 40": 26, "40 to 60": 24, "60 to 80": 16, "80 to 100": 6, "100 to 120": 7, "120 to 140": 5, "140 to 160": 3, "160 to 180": 2, "180 to 200": 1, "over 200": 5}, "percent_of_heat_by_branch": {"1": 28, "2": 22, "3": 16, "4": 6, "5": 2, "6": 2, "7 to 72": 25}, "modes_that_carry_the_most_heat": [{"branch": 1, "at": "q = (1/3, 0, 0)", "equivalent_wavevectors": 6, "frequency_cm-1": 22, "speed_km_per_s": 2.2, "lifetime_ps": 14, "percent_of_heat": 6.2}, {"branch": 3, "at": "q = (1/3, 0, 0)", "equivalent_wavevectors": 6, "frequency_cm-1": 56, "speed_km_per_s": 5.0, "lifetime_ps": 2.0, "percent_of_heat": 4.5}, {"branch": 2, "at": "q = (1/3, 0, 0)", "equivalent_wavevectors": 6, "frequency_cm-1": 31, "speed_km_per_s": 3.1, "lifetime_ps": 4.0, "percent_of_heat": 3.5}, {"branch": 3, "at": "q = (0, 1/3, 1/7)", "equivalent_wavevectors": 6, "frequency_cm-1": 61, "speed_km_per_s": 4.6, "lifetime_ps": 2.0, "percent_of_heat": 2.9}, {"branch": 3, "at": "q = (0, 0, 1/7)", "equivalent_wavevectors": 2, "frequency_cm-1": 25, "speed_km_per_s": 3.7, "lifetime_ps": 11, "percent_of_heat": 2.7}, {"branch": 3, "at": "q = (1/3, 0, 1/7)", "equivalent_wavevectors": 6, "frequency_cm-1": 58, "speed_km_per_s": 4.3, "lifetime_ps": 2.0, "percent_of_heat": 2.6}, {"branch": 1, "at": "q = (0, 0, 1/7)", "equivalent_wavevectors": 2, "frequency_cm-1": 14, "speed_km_per_s": 2.1, "lifetime_ps": 31, "percent_of_heat": 2.6}, {"branch": 2, "at": "q = (0, 0, 1/7)", "equivalent_wavevectors": 2, "frequency_cm-1": 14, "speed_km_per_s": 2.1, "lifetime_ps": 31, "percent_of_heat": 2.6}], "heat_capacity_weighted_anharmonic_linewidth_percent_of_frequency": 3.0, "cubic_forces_at_classical_thermal_displacements_percent_of_harmonic": 15, "four_phonon_percent_of_heat_carrying_phonons_scattering": 12, "tunnelling_percent_of_conductivity": 26}, "ground_state": {"method": "r²SCAN", "program": "dft", "energy_above_hull_meV_per_atom": 0, "magnetic_order": "none"}, "notes_on_the_results": {"notes": ["The isotopes' scattering is by Tamura's formula, with each atom's density of modes from our own sum over 13,888 wavevectors, in place of phono3py's widths.", "The four-phonon rates are our own sum of the golden rule. Beside the quartic constants, their amplitude has the cubic ones in second order, which cancel much of the quartic term where stiff bonds swing.", "Resonances, which the three-phonon rates already count, are subtracted from the four-phonon ones, and a rate that then falls below zero is set to zero.", "The isotopically pure conductivity isn't given, since it's sensitive to the four-phonon rates. A mode whose rate is set to zero may be left with hardly any scattering but the isotopes'.", "The conductivity along a and b may not be converged, since the mesh of phonons has no more wavevectors along a and b than the coarser one that checks it.", "The conductivity would be 12% higher without four-phonon scattering, and unchanged in the relaxation-time approximation.", "Our own correction for the longest sound waves, which phono3py's mesh samples poorly, gives 11% of the conductivity.", "The grains' walls are taken to scatter every phonon. The conductivity in grains includes 0.31 W/(m K) of tunnelling, which was calculated again with the walls' scattering added to the modes' widths. The values by axis within one grain include tunnelling.", "Tunnelling isn't calculated again for the mean value without four-phonon scattering, but is held at 0.31 W/(m K).", "By the fitted force constants, the lowest optical mode at Γ is 58 cm⁻¹, with 55% of its kinetic energy on O (47% on O2), 24% on K and 21% on B; and the lowest mode of the waves that double the cell, at q = (0, 1/2, 1) ≡ (1/2, 1/2, 0), is 46 cm⁻¹, moving the atoms mostly along c, with 51% of its kinetic energy on K and 41% on O (22% on O1 and 19% on O2). A mode can be low because its atoms are heavy, so these shares needn't show which atom is held most loosely.", "A separate calculation of its harmonic spectrum, by frozen waves, found no imaginary mode at its own wavevectors."]}, "run_times": {"this_property": ["Drawing of randomly displaced supercells: 2 s on 4 vCPUs (AMD EPYC).", "r²SCAN single point, 54 runs: from 6 s (96 atoms, 2 k-points) to 27 s (120 atoms, 2×2×2 k-mesh) on 16 vCPUs (AMD EPYC), summing to 10 min.", "r²SCAN single point, 8 runs: from 12 s (72 atoms, 2 k-points) to 28 s (120 atoms, 1 k-point) on 4 vCPUs (AMD EPYC), summing to 2.6 min.", "r²SCAN DFPT permittivity and Born charges with their ground state (24 atoms, 28 k-points, further k-points of its own for the field's response): 17 s on 16 vCPUs (AMD EPYC).", "phono3py and our own script, phonon Boltzmann transport with three-phonon scattering and randomly sampled four-phonon processes, after a fit of force constants to given forces (24 atoms, 189 three-phonon q-points): 15 min on 16 vCPUs (AMD EPYC).", "Together these used 6.8 vCPU-hours."]}}